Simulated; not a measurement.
{"formula": "V6C5", "space_group": "P3_112", "property": "dilute substitutional solute", "of": {"solute": "O", "on_the_site_of": "C"}, "method": {"name": "r²SCAN supercell, relaxed in a fixed cell and corrected for its strain", "program": "dft", "known_error": "In pure non-magnetic metals, plain r²SCAN missed 22 measured heats of solution by 0.13 eV on average and up to 0.5, 32 changes of volume by 0.6 Å³ and up to 3.8, with transition metals' the worst, and 18 bindings with a vacancy by 0.07 eV and up to 0.2, and all three heats at saturation were 0.3 to 0.7 eV too high; no compound was checked."}, "notes": ["An element's sites are numbered in the order in which the structure lists them."], "caution": "The crystal's structure or ground state is in some doubt; see the notes after the results.", "structure": {"cell": {"a": 5.083, "c": 14.3}, "sites": [["V", "6c", 0.1357, 0.2475, 0.4094], ["V", "6c", 0.1109, 0.5844, 0.2509], ["V", "6c", 0.4719, 0.2223, 0.2518], ["C", "3a", 0.1078, 0.8922, "1/3"], ["C", "3a", 0.4439, 0.5561, "1/3"], ["C", "3a", 0.7798, 0.2202, "1/3"], ["C", "3b", 0.4461, 0.5539, "5/6"], ["C", "3b", 0.7798, 0.2202, "5/6"]], "relaxed_in": "r²SCAN", "starting_structure": "a measured one from the Crystallography Open Database"}, "values": {"replaces": "C", "site": ["C", "3b", 0.7798, 0.2202, "5/6"], "heat_of_solution_from_its_element_eV": -3.22, "chemical_potential_of_the_replaced_atom_for_that_heat_from_its_element_eV": -1.06, "heat_of_solution_at_saturation_eV": 1.02, "change_of_volume_Å3_per_solute_atom": -0.3}, "ground_state": {"method": "r²SCAN", "program": "dft", "energy_above_hull_meV_per_atom": 0, "magnetic_order": "none"}, "notes_on_the_results": {"notes": ["One atom of O took the place of one of C in a supercell of 99 atoms that repeats every 8.8 Å, and the atoms were relaxed in the fixed cell. Each of five unlike sites was calculated.", "Its heat of solution on C5 is −3.22 eV, counted from O₂ molecules, so dissolving it gives off heat. That is for the growth of the host that favours the solute most, with a chemical potential, counted from the element at 0 K, of −1.06 eV for C, in equilibrium with solid V₂C (structure by analogy). The heat would be −3.19 eV on C4, −2.94 eV on C3, −2.92 eV on C1 and −2.90 eV on C2. At saturation the heat on C5 is 1.02 eV, with chemical potentials, counted from the elements at 0 K, of −4.24 eV for O and −1.06 eV for C, in equilibrium with solid V₂C (structure by analogy) and solid V₅O₆ from our own calculations. That heat depends on how stable solid V₂C and solid V₅O₆ really are, for which only a predicted structure was used. The higher the heat at saturation, the less dissolves there. The other elements' sites weren't calculated, and may be cheaper.", "With the O on C5, relaxing moves the nearest atoms: 6 V by 0.05 Å outwards on average. The O stays on the site, and as nearest neighbours has 6 V at 2.07 to 2.15 Å. By the cell's stress and the host's bulk modulus, each atom of O would shrink the crystal by 0.3 Å³, or 3% of a mean atom's volume. This state has no moments, and no run started with one on the solute.", "On C4 the O would change the volume by −0.4 Å³, and has 6 V at 2.07 to 2.14 Å. On C3 it would change the volume by −0.1 Å³, and has 6 V at 1.99 to 2.17 Å. On C1 it would change the volume by −0.1 Å³, and has 6 V at 2.00 to 2.16 Å. On C2 it would change the volume by −0.4 Å³, and has 6 V at 1.96 to 2.19 Å.", "No site between the atoms was calculated. Each cell was relaxed again after the O had been pushed 0.3 Å off its place, so that no symmetry could hold it. That gained no more than 0.02 eV. A lower form may still have been missed. Zero-point motion and the entropy of vibrations are left out.", "The remaining notes are on the crystal's structure and ground state.", "Learned potentials relaxed some other structures of this formula and put them higher, and DFT didn't calculate them, so one may still be lower."]}, "run_times": {"this_property": ["Choice of a supercell: 1 s on 16 vCPUs (Intel Xeon).", "r²SCAN single point (33 atoms, 588 k-points): 97 s on 4 vCPUs (AMD EPYC 9R45).", "r²SCAN single point, 2 runs (33 atoms, 588 k-points): 50 to 51 s each on 16 vCPUs (AMD EPYC).", "r²SCAN relaxation in a fixed cell, 15 runs (99 atoms, 18 k-points): from 47 s (4 steps) to 1.7 min (6 steps) on 16 vCPUs (AMD EPYC), summing to 18 min.", "r²SCAN single point, 10 runs (99 atoms): from 1.9 min (18 k-points, spin-polarised) to 5.3 min (196 k-points) on 16 vCPUs (AMD EPYC), summing to 34 min.", "Together these used 14 vCPU-hours.", "Its runs, timed or not, include those on the perfect crystal, but not any shared ones behind its elements' energies and its competing phases."]}}